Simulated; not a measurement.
{"formula": "Pt2Cu3", "space_group": "C2/m", "property": "relaxed structure and formation energy", "method": {"name": "r²SCAN", "program": "dft", "known_error": "On alloys and other crystals with few anions or none in our tests, it missed measured formation enthalpies by 0.05 eV per atom and volumes by 1.5% on average. Its competing phases and elements may have used any of our builds. Put on one zero, their energies agreed within 0.13 meV per atom in nine of ten, but about one magnetic run in fifty ended in another state."}, "notes": ["A learned potential took the relaxation's first steps, and DFT finished it. No distortion of lower symmetry was looked for, except any that an order of spins or orbitals brings, so the crystal may be unstable against one.", "The values with spin–orbit coupling rest on a further run, with no atom moved. All the others leave it out.", "The hull is built from a list of measured and predicted phases of these elements, in the same method. Most of those were relaxed by a learned potential and then loosely by DFT, which in a few left the potential's cell as it was.", "In our tests the cohesive energies of 22 transition metals missed by 0.4 eV per atom on average, and a compound carries its elements' errors in proportion.", "The states at the Fermi level are averaged over about 0.1 eV.", "A label such as Cu1 counts that element's sites, in the structure's order.", "The formation energy is relative to fcc Pt and fcc Cu."], "values": {"formation_energy_eV_per_atom": -0.137, "energy_above_hull_meV_per_atom": 37, "cohesive_energy_eV_per_atom": 4.75, "band_gap_eV": 0.0, "states_at_fermi_level_per_eV_per_atom": 0.49, "unenhanced_sommerfeld_coefficient_mJ_per_K2_per_mol_of_atoms": 1.16, "density_g_per_cm3": 14.64, "volume_Å3_per_atom": 13.17, "magnetic_order": "none", "formation_energy_with_spin_orbit_eV_per_atom": -0.127, "band_gap_with_spin_orbit_eV": 0.0, "states_at_fermi_level_with_spin_orbit_per_eV_per_atom": 0.52, "dimensions_of_bonding": 3, "is_polar": false, "nearest_neighbours_Å": {"Pt–Cu": 2.58}, "neighbours": {"Pt": "9 Cu at 2.58 to 2.69 Å and 3 Pt (1 at 2.67 and 2 at 2.72 Å) [cuboctahedron]", "Cu1": "6 Pt (4 at 2.61 and 2 at 2.69 Å) and 6 Cu (2 at 2.64 and 4 at 2.68 Å) [cuboctahedron]", "Cu2": "6 Pt at 2.58 to 2.68 Å and 6 Cu (1 at 2.62, 3 at 2.64 and 2 at 2.68 Å) [cuboctahedron]"}, "lowest_mixture_of_other_formulas": [{"formula": "PtCu", "space_group": "R-3m", "share_of_atoms": 0.6, "formation_energy_eV_per_atom": -0.184, "structure_is_from": "the Materials Project"}, {"formula": "PtCu3", "space_group": "Pm-3m", "share_of_atoms": 0.4, "formation_energy_eV_per_atom": -0.158, "structure_is_from": "the Materials Project"}], "energy_above_that_mixture_meV_per_atom": 37}, "structure": {"cell": {"a": 8.269, "b": 3.785, "c": 5.864, "beta": 134.13}, "sites": [["Pt", "4i", 0.4077, 0, 0.2019], ["Cu", "2a", 0, 0, 0], ["Cu", "4i", 0.1982, 0, 0.5971]], "relaxed_in": "r²SCAN", "before_relaxation": {"source": "a calculated one from the Alexandria database", "space_group": "C2/m", "cell": {"a": 8.353, "b": 3.832, "c": 5.919, "beta": 134.1}, "sites": [["Pt", "4i", 0.4062, 0, 0.2016], ["Cu", "2a", 0, 0, 0], ["Cu", "4i", 0.1986, 0, 0.5968]]}}, "notes_on_the_results": {"notes": ["Another structure of this formula, one from Alexandria in space group R-3m, lies 3 meV per atom below the crystal, which counts as a tie, and has nearly the same volume.", "No lower state came from starting with parallel or opposed spins."]}, "run_times": {"relaxation_and_ground_state": ["The learned potential PET-MAD, first guess at the structure, which DFT may not use (5 atoms): 13 s on 4 vCPUs (AMD EPYC).", "r²SCAN single point, 9 runs (5 atoms): from 13 s (144 k-points, spin-polarised) to 33 s (1,296 k-points) on 4 vCPUs (Intel Xeon), summing to 2.9 min.", "r²SCAN single point, 4 runs (10 atoms, spin-polarised, light settings): from 12 s (250 k-points) to 14 s (288 k-points) on 16 vCPUs (Intel Xeon), summing to 52 s.", "r²SCAN relaxation (5 atoms, 600 k-points, 5 steps): 9 s on 16 vCPUs (Intel Xeon).", "r²SCAN single point with band energies (5 atoms, 768 k-points, bands at 814 k-points): 11 s on 16 vCPUs (Intel Xeon).", "r²SCAN single point with density of states (5 atoms, 300 k-points, 2,400-point k-mesh for the density of states): 8 s on 16 vCPUs (Intel Xeon).", "r²SCAN+SOC single point with density of states (5 atoms, 300 k-points, 2,400-point k-mesh for the density of states): 28 s on 16 vCPUs (Intel Xeon).", "Together these used 41 vCPU-minutes."]}}